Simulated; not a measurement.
{"formula": "EuYSi2O7", "space_group": "C2", "property": "Mössbauer parameters", "of": {"nucleus": "151Eu"}, "method": {"name": "r²SCAN", "program": "dft", "known_error": "In our tests its isomer shifts missed 26 measured ones by 1.3 mm/s on average, of a range of 14."}, "notes": ["The parameters are for atoms at rest. Velocities are for the γ ray of 21.54 keV. The coupling is eQVzz, for the ground level's tabulated quadrupole moment Q of +903 mb (Stone, IAEA, INDC(NDS)-0833, 2021).", "The isomer shift is against EuF₃, from the density at the nucleus by a straight line that is fitted to the measured shifts of 26 sites. It spreads the shifts of Eu(II) about half as widely again as they are measured. For Eu(III) it has held only in oxides and a fluoride. Beside Cl and Br, r²SCAN left that ion partly divalent, and its shift 4 mm/s too low. We haven't compared this nucleus's calculated couplings with measured ones.", "Spin–orbit coupling is left out, which can move the gradients at and beside Eu. In our tests it moved some heavy elements' by next to nothing, and Bi's in Bi₂Se₃ by over half.", "The gradients are those of the magnetic state, whose order, uneven filling of the orbitals or slight distortion can give a site a gradient or an asymmetry that the structure's symmetry forbids.", "The line was fitted to shifts from −13.6 to +0.8 mm/s, so one outside that range may be further off.", "The remaining notes are on the crystal's structure and ground state.", "r²SCAN puts Eu's filled 4f levels too high, which narrows the gap of a compound of divalent Eu or closes it, and its volume can be 5% too small. It also binds trivalent Eu too weakly, by about 0.6 eV for each Eu atom beyond its usual error, in our test against measurement.", "Beside the open 4f shell of trivalent Ce, Eu or Yb, the gap in r²SCAN usually opens at the 4f levels, and was 4 to 8 times too narrow in our tests on five oxides.", "r²SCAN can choose the wrong magnetic order, or give one to a crystal that really has none."], "caution": "The crystal's structure or ground state is in some doubt; see the notes after the results.", "values": {"sites": {"Eu": {"isomer_shift_mm_per_s": 1.9, "quadrupole_coupling_mm_per_s": null}}}, "structure": {"cell": {"a": 6.958, "b": 9.121, "c": 4.717, "beta": 101.81}, "sites": [["Eu", "2a", 0, 0, 0], ["Y", "2a", 0, 0.6129, 0], ["Si", "4c", 0.2153, 0.3034, 0.4125], ["O", "2b", 0, 0.2898, 0.5], ["O", "4c", 0.1229, 0.8044, 0.286], ["O", "4c", 0.226, 0.4528, 0.2265], ["O", "4c", 0.242, 0.1588, 0.2204]], "relaxed_in": "r²SCAN", "starting_structure": "a calculated one from the Alexandria database"}, "ground_state": {"method": "r²SCAN", "program": "dft", "energy_above_hull_meV_per_atom": 10, "magnetic_order": "ferromagnetic", "kind_of_order_is_decided_in_this_method": false}, "notes_on_the_results": {"notes": ["At Eu the calculation gives a quadrupole coupling eQVzz of +23.44 mm/s, from Vzz = +18.7 at 63° to its shortest bond (to O) and η = 0.50, with Vzz in 10²¹ V/m².", "No quadrupole coupling is given as a value, since the f shell isn't half full, and this calculation can't be relied on for which of its orbitals are filled.", "No hyperfine field is given, since in our tests at Eu and Gd its contact part was 3 to 8 times the whole measured field.", "The remaining notes are on the crystal's structure and ground state.", "Its Eu has a moment of about 6 μB, which marks it as trivalent, or nearly so. The real trivalent ion has no moment in its ground state, since its orbital moment, which is left out here, cancels its spin. r²SCAN also puts its one empty majority-spin 4f level at or just above the Fermi level, which closes any real gap or makes it far too narrow.", "The magnetic order is undecided, since the lowest states are too close to rank with confidence.", "The gap depends on the order: in r²SCAN and on the same k-points, another state, with opposed spins and no net moment, has a gap that is 0.05 eV wider."]}, "run_times": {"this_property": ["r²SCAN single point with electric field gradients (11 atoms, 288 k-points, spin-polarised): 47 s on 16 vCPUs (Intel Xeon)."]}}